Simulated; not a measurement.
{"formula": "Ba3Nb5O15", "space_group": "P4/mbm", "property": "Bader charges", "method": {"name": "r²SCAN, with Bader's analysis of the density", "program": "our DFT code", "known_error": "In our tests on over 100 crystals, our DFT code's and VASP's mean charges of an element differed by 0.01 e in the median, and by about 0.3 e at most, in perchlorates, where our DFT code's match a calculation with all the electrons."}, "notes": ["Sites are numbered by element in the order of the structure's list, and are given only where an element's atoms differ by 0.05 e or more.", "A Bader charge is not an oxidation state: in a salt it's usually smaller, and in an alloy it also counts how the atoms share the space.", "Our own script averages the atoms' charges, and gives any maximum of the density on a bond between two like atoms of a non-metal or metalloid to those atoms.", "Electrons between the atoms, as in an electride, count as an atom's unless the density has a maximum there."], "caution": "The crystal's structure or ground state is in some doubt; see the notes after the results.", "values": {"mean_charges_e": {"Ba": 1.63, "Nb": 2.83, "O": -1.27}, "charges_of_unlike_sites_e": {"Ba1": 1.57, "Ba2": 1.66, "O1": -1.24, "O2": -1.28, "O3": -1.25, "O4": -1.26, "O5": -1.29}, "mean_basin_volumes_Å3": {"Ba": 22.5, "Nb": 9.1, "O": 13.7}}, "structure": {"cell": {"a": 12.644, "c": 3.987}, "sites": [["Ba", "2a", 0, 0, 0], ["Ba", "4g", 0.169, 0.669, 0], ["Nb", "2c", 0, 0.5, 0.5], ["Nb", "8j", 0.0772, 0.2132, 0.5], ["O", "2d", 0, 0.5, 0], ["O", "4h", 0.2805, 0.7805, 0.5], ["O", "8i", 0.0779, 0.2087, 0], ["O", "8j", 0.0071, 0.6565, 0.5], ["O", "8j", 0.0687, 0.8601, 0.5]], "relaxed_in": "r²SCAN", "starting_structure": "a calculated one from the Materials Project"}, "ground_state": {"method": "r²SCAN", "program": "our DFT code", "energy_above_hull_meV_per_atom": 1, "magnetic_order": "none"}, "notes_on_the_results": {"notes": ["The remaining notes are on the crystal's structure and ground state.", "The ground state's Fermi level lies about 0.5 eV above a gap of about 2.3 eV, with 2 electrons between them for every 46 atoms. A functional without exact exchange, or a high symmetry, can spread out a carrier that the real crystal traps."]}, "run_times": {"this_property": ["Our DFT code, r²SCAN single point with Bader charges (46 atoms, 144 k-points): 49 s on 16 vCPUs (AMD EPYC)."]}}